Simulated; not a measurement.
{"series": "H beside P on the Si site of Si in a stack of Si₄O₅N₂ on Si(001), by its depth at interface 1, Si(001) under Si₄O₅N₂", "what_changes": "its depth, and with it the local bonds and strain, which differ from site to site", "about": "These values are gathered from the members' own records, and the series may have further members that aren't given here. A pair of members is compared in the methods that have both. The methods disagree on it if two put it in opposite orders, each by more than any stated margin, and it's otherwise too close to tell if one is within that margin. Signs are counted likewise. A percentage is null where the mean size is within the margin. Agreement between methods doesn't show that they're right.", "quantities": [{"quantity": "the binding energy against the free atoms or radicals, in eV, with the Fermi level at mid-gap in Si", "methods_and_checks": ["Plane-wave PAW DFT, with waves that fade out about a cutoff of 510 eV and end at 561, the one k-point (¼, ¼, ¼) and 0.01 eV of Gaussian smearing. The meta-GGA r²SCAN and the screened hybrid HSE06 each relaxed all the atoms, at a fixed lattice. The learned potential PET-MAD proposed the forms. Each defect is in its lowest held charge, and a group such as OH is whole unless a note says otherwise. A layer's band edges are calculated apart, in the same functional on a k-mesh, and lined up by the potential at its inner atoms. They are the bulk material's, and lack a thin layer's confinement, though a monolayer's are those of the lone sheet. A crystal's have r²SCAN's shift from spin–orbit coupling, which nothing else has, and a glass's lie in the tails of its bands. Against 10 measured activation energies of H₂'s reaction with dangling bonds and of the H's loss, with zero-point terms, HSE06 was 0.35 eV off on average (16% of their size). That missed our marks, but beat predicting no change between like cases. The others' mean misses were: HISS 0.36 eV (17%), r²SCAN 0.39 eV (18%). At the Si and Ge of a channel, its barriers counted from H₂ in the gas were on average 0.33 eV too low (21%), and its energies to free an H atom 0.48 eV too high (18%). Some of the measured barriers count from H₂ dissolved in the oxide, which could move that first error by 0.1 eV (6%) either way. Those are all in Si, SiGe, SiC or SiO₂, and no other material's, passivant's or step's energy was checked. r²SCAN's anharmonic X–H stretches were on average 2.6% from 12 measured ones, some of them on free surfaces. That failed our check, as it did no better between like cases than predicting no change. Against 10 measured levels of dangling bonds at Si and SiC under SiO₂, HSE06 was 0.58 eV off on average (28% of the gap). That failed our check, as it did no better between like cases than predicting no change. On Si its +1/0 levels were on average 0.31 eV too low (28%), and its 0/−1 levels 0.13 eV too high (12%). On SiC those of a C adatom over a second-layer C, which may not be the measured centre, were 2.01 eV too high (62%). Against 46 measured levels of main-group defects in bulk crystals, placed in the middle of such stacks' channels, HSE06 gave a value for 43, and was 0.13 eV off on average (7% of the gap). That missed our marks, but beat predicting no change between like cases. Against 24 measured levels of transition metals placed likewise, HSE06 was 0.18 eV off on average (13% of the gap). That passed our check. Against 9 measured levels in insulators, which are less surely assigned, HSE06 gave a value for 7, and was 0.54 eV off on average (8% of the insulator's calculated gap), mostly too low. That missed our marks, but beat predicting no change between like cases. Against 36 measured valence offsets at insulators, HSE06 was 0.73 eV off on average (36% of their size), mostly too low. That missed our marks, but beat predicting no change between like cases. HSE06's isotropic hyperfine couplings were a median of 22% from 9 measured ones. That missed our marks, but beat predicting no change between like cases."], "members": [{"member": "at a depth of 1.0 Å (Si110, which was bonded to three Si and one O)", "note": "At mid-gap HSE06 has the charge +1 when bare, and 0 with the passivant. With the passivant: In charge +2 the atoms ended in different forms in HSE06 and r²SCAN, so part of their difference is one of structure.", "HSE06": 2.41, "HISS": 2.34, "r²SCAN": 2.55}, {"member": "at a depth of 3.5 Å (Si94, which was bonded to four Si)", "note": "At mid-gap HSE06 has the charge +1 when bare, and 0 with the passivant.", "HSE06": 1.57, "HISS": 1.48, "r²SCAN": 1.77}, {"member": "at a depth of 7.7 Å (Si66, which was bonded to four Si)", "note": "At mid-gap HSE06 has the charge +1 when bare, and 0 with the passivant.", "HSE06": 1.19, "HISS": 1.03, "r²SCAN": 1.32}], "agreement": {"margin": 0.05, "all methods": {"on_each_member's_sign": {"agree": 3, "disagree": 0}, "on_each_pair's_order": {"agree": 3, "disagree": 0}}, "HISS against HSE06": {"on_each_member's_sign": {"agree": 3, "disagree": 0}, "on_each_pair's_order": {"agree": 3, "disagree": 0}, "mean_difference": -0.107, "mean_absolute_difference_as_percent_of_the_mean_size": 6.2, "mean_absolute_difference_in_changes_between_members_as_percent_of_their_mean_size": 7.4}, "r²SCAN against HSE06": {"on_each_member's_sign": {"agree": 3, "disagree": 0}, "on_each_pair's_order": {"agree": 3, "disagree": 0}, "mean_difference": 0.157, "mean_absolute_difference_as_percent_of_the_mean_size": 9.1, "mean_absolute_difference_in_changes_between_members_as_percent_of_their_mean_size": 5.7}}}, {"quantity": "the energy that passivation takes up, in eV, with atoms exchanged with their elements and the Fermi level at mid-gap in Si", "methods_and_checks": ["Plane-wave PAW DFT, with waves that fade out about a cutoff of 510 eV and end at 561, the one k-point (¼, ¼, ¼) and 0.01 eV of Gaussian smearing. The meta-GGA r²SCAN and the screened hybrid HSE06 each relaxed all the atoms, at a fixed lattice. The learned potential PET-MAD proposed the forms. Each defect is in its lowest held charge, and a group such as OH is whole unless a note says otherwise. A layer's band edges are calculated apart, in the same functional on a k-mesh, and lined up by the potential at its inner atoms. They are the bulk material's, and lack a thin layer's confinement, though a monolayer's are those of the lone sheet. A crystal's have r²SCAN's shift from spin–orbit coupling, which nothing else has, and a glass's lie in the tails of its bands. Against 10 measured activation energies of H₂'s reaction with dangling bonds and of the H's loss, with zero-point terms, HSE06 was 0.35 eV off on average (16% of their size). That missed our marks, but beat predicting no change between like cases. The others' mean misses were: HISS 0.36 eV (17%), r²SCAN 0.39 eV (18%). At the Si and Ge of a channel, its barriers counted from H₂ in the gas were on average 0.33 eV too low (21%), and its energies to free an H atom 0.48 eV too high (18%). Some of the measured barriers count from H₂ dissolved in the oxide, which could move that first error by 0.1 eV (6%) either way. Those are all in Si, SiGe, SiC or SiO₂, and no other material's, passivant's or step's energy was checked. r²SCAN's anharmonic X–H stretches were on average 2.6% from 12 measured ones, some of them on free surfaces. That failed our check, as it did no better between like cases than predicting no change. Against 10 measured levels of dangling bonds at Si and SiC under SiO₂, HSE06 was 0.58 eV off on average (28% of the gap). That failed our check, as it did no better between like cases than predicting no change. On Si its +1/0 levels were on average 0.31 eV too low (28%), and its 0/−1 levels 0.13 eV too high (12%). On SiC those of a C adatom over a second-layer C, which may not be the measured centre, were 2.01 eV too high (62%). Against 46 measured levels of main-group defects in bulk crystals, placed in the middle of such stacks' channels, HSE06 gave a value for 43, and was 0.13 eV off on average (7% of the gap). That missed our marks, but beat predicting no change between like cases. Against 24 measured levels of transition metals placed likewise, HSE06 was 0.18 eV off on average (13% of the gap). That passed our check. Against 9 measured levels in insulators, which are less surely assigned, HSE06 gave a value for 7, and was 0.54 eV off on average (8% of the insulator's calculated gap), mostly too low. That missed our marks, but beat predicting no change between like cases. Against 36 measured valence offsets at insulators, HSE06 was 0.73 eV off on average (36% of their size), mostly too low. That missed our marks, but beat predicting no change between like cases. HSE06's isotropic hyperfine couplings were a median of 22% from 9 measured ones. That missed our marks, but beat predicting no change between like cases."], "members": [{"member": "at a depth of 1.0 Å (Si110, which was bonded to three Si and one O)", "note": "At mid-gap HSE06 has the charge +1 when bare, and 0 with the passivant. With the passivant: In charge +2 the atoms ended in different forms in HSE06 and r²SCAN, so part of their difference is one of structure.", "HSE06": -0.14, "HISS": -0.08, "r²SCAN": -0.21}, {"member": "at a depth of 3.5 Å (Si94, which was bonded to four Si)", "note": "At mid-gap HSE06 has the charge +1 when bare, and 0 with the passivant.", "HSE06": 0.7, "HISS": 0.78, "r²SCAN": 0.57}, {"member": "at a depth of 7.7 Å (Si66, which was bonded to four Si)", "note": "At mid-gap HSE06 has the charge +1 when bare, and 0 with the passivant.", "HSE06": 1.07, "HISS": 1.23, "r²SCAN": 1.02}], "agreement": {"margin": 0.05, "all methods": {"on_each_member's_sign": {"agree": 3, "disagree": 0}, "on_each_pair's_order": {"agree": 3, "disagree": 0}}, "HISS against HSE06": {"on_each_member's_sign": {"agree": 3, "disagree": 0}, "on_each_pair's_order": {"agree": 3, "disagree": 0}, "mean_difference": 0.1, "mean_absolute_difference_as_percent_of_the_mean_size": 15.7, "mean_absolute_difference_in_changes_between_members_as_percent_of_their_mean_size": 8.3}, "r²SCAN against HSE06": {"on_each_member's_sign": {"agree": 3, "disagree": 0}, "on_each_pair's_order": {"agree": 3, "disagree": 0}, "mean_difference": -0.0833, "mean_absolute_difference_as_percent_of_the_mean_size": 13.1, "mean_absolute_difference_in_changes_between_members_as_percent_of_their_mean_size": 6.6}}}, {"quantity": "the level +2/+1 with the passivant, in eV over the valence edge of Si", "methods_and_checks": ["Plane-wave PAW DFT, with waves that fade out about a cutoff of 510 eV and end at 561, the one k-point (¼, ¼, ¼) and 0.01 eV of Gaussian smearing. The meta-GGA r²SCAN and the screened hybrid HSE06 each relaxed all the atoms, at a fixed lattice. The learned potential PET-MAD proposed the forms. Each defect is in its lowest held charge, and a group such as OH is whole unless a note says otherwise. A layer's band edges are calculated apart, in the same functional on a k-mesh, and lined up by the potential at its inner atoms. They are the bulk material's, and lack a thin layer's confinement, though a monolayer's are those of the lone sheet. A crystal's have r²SCAN's shift from spin–orbit coupling, which nothing else has, and a glass's lie in the tails of its bands. Against 10 measured activation energies of H₂'s reaction with dangling bonds and of the H's loss, with zero-point terms, HSE06 was 0.35 eV off on average (16% of their size). That missed our marks, but beat predicting no change between like cases. The others' mean misses were: HISS 0.36 eV (17%), r²SCAN 0.39 eV (18%). At the Si and Ge of a channel, its barriers counted from H₂ in the gas were on average 0.33 eV too low (21%), and its energies to free an H atom 0.48 eV too high (18%). Some of the measured barriers count from H₂ dissolved in the oxide, which could move that first error by 0.1 eV (6%) either way. Those are all in Si, SiGe, SiC or SiO₂, and no other material's, passivant's or step's energy was checked. r²SCAN's anharmonic X–H stretches were on average 2.6% from 12 measured ones, some of them on free surfaces. That failed our check, as it did no better between like cases than predicting no change. Against 10 measured levels of dangling bonds at Si and SiC under SiO₂, HSE06 was 0.58 eV off on average (28% of the gap). That failed our check, as it did no better between like cases than predicting no change. On Si its +1/0 levels were on average 0.31 eV too low (28%), and its 0/−1 levels 0.13 eV too high (12%). On SiC those of a C adatom over a second-layer C, which may not be the measured centre, were 2.01 eV too high (62%). Against 46 measured levels of main-group defects in bulk crystals, placed in the middle of such stacks' channels, HSE06 gave a value for 43, and was 0.13 eV off on average (7% of the gap). That missed our marks, but beat predicting no change between like cases. Against 24 measured levels of transition metals placed likewise, HSE06 was 0.18 eV off on average (13% of the gap). That passed our check. Against 9 measured levels in insulators, which are less surely assigned, HSE06 gave a value for 7, and was 0.54 eV off on average (8% of the insulator's calculated gap), mostly too low. That missed our marks, but beat predicting no change between like cases. Against 36 measured valence offsets at insulators, HSE06 was 0.73 eV off on average (36% of their size), mostly too low. That missed our marks, but beat predicting no change between like cases. HSE06's isotropic hyperfine couplings were a median of 22% from 9 measured ones. That missed our marks, but beat predicting no change between like cases."], "members": [{"member": "at a depth of 1.0 Å (Si110, which was bonded to three Si and one O)", "note": "In HSE06 these two charges are never the lowest together. With the passivant: In charge +2 the atoms ended in different forms in HSE06 and r²SCAN, so part of their difference is one of structure.", "HSE06": 0.35, "HISS": 0.52, "TASK": -0.11, "r²SCAN": 0.07}, {"member": "at a depth of 3.5 Å (Si94, which was bonded to four Si)", "note": "In HSE06 these two charges are never the lowest together.", "HSE06": 0.73, "HISS": 0.91, "TASK": 0.59, "r²SCAN": 0.44}, {"member": "at a depth of 7.7 Å (Si66, which was bonded to four Si)", "note": "In HSE06 these two charges are never the lowest together.", "HSE06": 0.44, "HISS": 0.64, "TASK": 0.17, "r²SCAN": 0.16}], "agreement": {"margin": 0.05, "HISS against HSE06": {"on_each_member's_sign": {"agree": 3, "disagree": 0}, "on_each_pair's_order": {"agree": 3, "disagree": 0}, "mean_difference": 0.183, "mean_absolute_difference_as_percent_of_the_mean_size": 36.2, "mean_absolute_difference_in_changes_between_members_as_percent_of_their_mean_size": 7.9}, "TASK against HSE06": {"on_each_member's_sign": {"agree": 2, "disagree": 1}, "on_each_pair's_order": {"agree": 3, "disagree": 0}, "mean_difference": -0.29, "mean_absolute_difference_as_percent_of_the_mean_size": 57.2, "mean_absolute_difference_in_changes_between_members_as_percent_of_their_mean_size": 84.2}, "r²SCAN against HSE06": {"on_each_member's_sign": {"agree": 3, "disagree": 0}, "on_each_pair's_order": {"agree": 3, "disagree": 0}, "mean_difference": -0.283, "mean_absolute_difference_as_percent_of_the_mean_size": 55.9, "mean_absolute_difference_in_changes_between_members_as_percent_of_their_mean_size": 2.6}}}, {"quantity": "the level +2/0 with the passivant, in eV over the valence edge of Si", "methods_and_checks": ["Plane-wave PAW DFT, with waves that fade out about a cutoff of 510 eV and end at 561, the one k-point (¼, ¼, ¼) and 0.01 eV of Gaussian smearing. The meta-GGA r²SCAN and the screened hybrid HSE06 each relaxed all the atoms, at a fixed lattice. The learned potential PET-MAD proposed the forms. Each defect is in its lowest held charge, and a group such as OH is whole unless a note says otherwise. A layer's band edges are calculated apart, in the same functional on a k-mesh, and lined up by the potential at its inner atoms. They are the bulk material's, and lack a thin layer's confinement, though a monolayer's are those of the lone sheet. A crystal's have r²SCAN's shift from spin–orbit coupling, which nothing else has, and a glass's lie in the tails of its bands. Against 10 measured activation energies of H₂'s reaction with dangling bonds and of the H's loss, with zero-point terms, HSE06 was 0.35 eV off on average (16% of their size). That missed our marks, but beat predicting no change between like cases. The others' mean misses were: HISS 0.36 eV (17%), r²SCAN 0.39 eV (18%). At the Si and Ge of a channel, its barriers counted from H₂ in the gas were on average 0.33 eV too low (21%), and its energies to free an H atom 0.48 eV too high (18%). Some of the measured barriers count from H₂ dissolved in the oxide, which could move that first error by 0.1 eV (6%) either way. Those are all in Si, SiGe, SiC or SiO₂, and no other material's, passivant's or step's energy was checked. r²SCAN's anharmonic X–H stretches were on average 2.6% from 12 measured ones, some of them on free surfaces. That failed our check, as it did no better between like cases than predicting no change. Against 10 measured levels of dangling bonds at Si and SiC under SiO₂, HSE06 was 0.58 eV off on average (28% of the gap). That failed our check, as it did no better between like cases than predicting no change. On Si its +1/0 levels were on average 0.31 eV too low (28%), and its 0/−1 levels 0.13 eV too high (12%). On SiC those of a C adatom over a second-layer C, which may not be the measured centre, were 2.01 eV too high (62%). Against 46 measured levels of main-group defects in bulk crystals, placed in the middle of such stacks' channels, HSE06 gave a value for 43, and was 0.13 eV off on average (7% of the gap). That missed our marks, but beat predicting no change between like cases. Against 24 measured levels of transition metals placed likewise, HSE06 was 0.18 eV off on average (13% of the gap). That passed our check. Against 9 measured levels in insulators, which are less surely assigned, HSE06 gave a value for 7, and was 0.54 eV off on average (8% of the insulator's calculated gap), mostly too low. That missed our marks, but beat predicting no change between like cases. Against 36 measured valence offsets at insulators, HSE06 was 0.73 eV off on average (36% of their size), mostly too low. That missed our marks, but beat predicting no change between like cases. HSE06's isotropic hyperfine couplings were a median of 22% from 9 measured ones. That missed our marks, but beat predicting no change between like cases."], "members": [{"member": "at a depth of 1.0 Å (Si110, which was bonded to three Si and one O)", "note": "With the passivant: In charge +2 the atoms ended in different forms in HSE06 and r²SCAN, so part of their difference is one of structure.", "HSE06": 0.1, "HISS": 0.27, "TASK": -0.3, "r²SCAN": -0.13}, {"member": "at a depth of 3.5 Å (Si94, which was bonded to four Si)", "HSE06": 0.34, "HISS": 0.54, "TASK": 0.08, "r²SCAN": 0.08}, {"member": "at a depth of 7.7 Å (Si66, which was bonded to four Si)", "HSE06": 0.25, "HISS": 0.48, "TASK": 0.02, "r²SCAN": 0.04}], "agreement": {"margin": 0.05, "HISS against HSE06": {"on_each_member's_sign": {"agree": 3, "disagree": 0}, "on_each_pair's_order": {"agree": 3, "disagree": 0}, "mean_difference": 0.2, "mean_absolute_difference_as_percent_of_the_mean_size": 87.0, "mean_absolute_difference_in_changes_between_members_as_percent_of_their_mean_size": 25.0}, "TASK against HSE06": {"on_each_member's_sign": {"agree": 1, "disagree": 1, "too_close_to_tell": 1}, "on_each_pair's_order": {"agree": 3, "disagree": 0}, "mean_difference": -0.297, "mean_absolute_difference_as_percent_of_the_mean_size": 129.0, "mean_absolute_difference_in_changes_between_members_as_percent_of_their_mean_size": 70.8}, "r²SCAN against HSE06": {"on_each_member's_sign": {"agree": 1, "disagree": 1, "too_close_to_tell": 1}, "on_each_pair's_order": {"agree": 2, "disagree": 0, "too_close_to_tell": 1}, "mean_difference": -0.233, "mean_absolute_difference_as_percent_of_the_mean_size": 101.4, "mean_absolute_difference_in_changes_between_members_as_percent_of_their_mean_size": 20.8}}}, {"quantity": "the level +1/0 with the passivant, in eV over the valence edge of Si", "methods_and_checks": ["Plane-wave PAW DFT, with waves that fade out about a cutoff of 510 eV and end at 561, the one k-point (¼, ¼, ¼) and 0.01 eV of Gaussian smearing. The meta-GGA r²SCAN and the screened hybrid HSE06 each relaxed all the atoms, at a fixed lattice. The learned potential PET-MAD proposed the forms. Each defect is in its lowest held charge, and a group such as OH is whole unless a note says otherwise. A layer's band edges are calculated apart, in the same functional on a k-mesh, and lined up by the potential at its inner atoms. They are the bulk material's, and lack a thin layer's confinement, though a monolayer's are those of the lone sheet. A crystal's have r²SCAN's shift from spin–orbit coupling, which nothing else has, and a glass's lie in the tails of its bands. Against 10 measured activation energies of H₂'s reaction with dangling bonds and of the H's loss, with zero-point terms, HSE06 was 0.35 eV off on average (16% of their size). That missed our marks, but beat predicting no change between like cases. The others' mean misses were: HISS 0.36 eV (17%), r²SCAN 0.39 eV (18%). At the Si and Ge of a channel, its barriers counted from H₂ in the gas were on average 0.33 eV too low (21%), and its energies to free an H atom 0.48 eV too high (18%). Some of the measured barriers count from H₂ dissolved in the oxide, which could move that first error by 0.1 eV (6%) either way. Those are all in Si, SiGe, SiC or SiO₂, and no other material's, passivant's or step's energy was checked. r²SCAN's anharmonic X–H stretches were on average 2.6% from 12 measured ones, some of them on free surfaces. That failed our check, as it did no better between like cases than predicting no change. Against 10 measured levels of dangling bonds at Si and SiC under SiO₂, HSE06 was 0.58 eV off on average (28% of the gap). That failed our check, as it did no better between like cases than predicting no change. On Si its +1/0 levels were on average 0.31 eV too low (28%), and its 0/−1 levels 0.13 eV too high (12%). On SiC those of a C adatom over a second-layer C, which may not be the measured centre, were 2.01 eV too high (62%). Against 46 measured levels of main-group defects in bulk crystals, placed in the middle of such stacks' channels, HSE06 gave a value for 43, and was 0.13 eV off on average (7% of the gap). That missed our marks, but beat predicting no change between like cases. Against 24 measured levels of transition metals placed likewise, HSE06 was 0.18 eV off on average (13% of the gap). That passed our check. Against 9 measured levels in insulators, which are less surely assigned, HSE06 gave a value for 7, and was 0.54 eV off on average (8% of the insulator's calculated gap), mostly too low. That missed our marks, but beat predicting no change between like cases. Against 36 measured valence offsets at insulators, HSE06 was 0.73 eV off on average (36% of their size), mostly too low. That missed our marks, but beat predicting no change between like cases. HSE06's isotropic hyperfine couplings were a median of 22% from 9 measured ones. That missed our marks, but beat predicting no change between like cases."], "members": [{"member": "at a depth of 1.0 Å (Si110, which was bonded to three Si and one O)", "note": "In HSE06 these two charges are never the lowest together. With the passivant: In charge +2 the atoms ended in different forms in HSE06 and r²SCAN, so part of their difference is one of structure.", "HSE06": -0.15, "HISS": 0.02, "TASK": -0.5, "r²SCAN": -0.34}, {"member": "at a depth of 3.5 Å (Si94, which was bonded to four Si)", "note": "In HSE06 these two charges are never the lowest together.", "HSE06": -0.06, "HISS": 0.17, "TASK": -0.44, "r²SCAN": -0.29}, {"member": "at a depth of 7.7 Å (Si66, which was bonded to four Si)", "note": "In HSE06 these two charges are never the lowest together.", "HSE06": 0.06, "HISS": 0.31, "TASK": -0.13, "r²SCAN": -0.07}], "agreement": {"margin": 0.05, "HISS against HSE06": {"on_each_member's_sign": {"agree": 1, "disagree": 1, "too_close_to_tell": 1}, "on_each_pair's_order": {"agree": 3, "disagree": 0}, "mean_difference": 0.217, "mean_absolute_difference_as_percent_of_the_mean_size": 240.7, "mean_absolute_difference_in_changes_between_members_as_percent_of_their_mean_size": 38.1}, "TASK against HSE06": {"on_each_member's_sign": {"agree": 2, "disagree": 1}, "on_each_pair's_order": {"agree": 3, "disagree": 0}, "mean_difference": -0.307, "mean_absolute_difference_as_percent_of_the_mean_size": 340.7, "mean_absolute_difference_in_changes_between_members_as_percent_of_their_mean_size": 90.5}, "r²SCAN against HSE06": {"on_each_member's_sign": {"agree": 2, "disagree": 1}, "on_each_pair's_order": {"agree": 2, "disagree": 0, "too_close_to_tell": 1}, "mean_difference": -0.183, "mean_absolute_difference_as_percent_of_the_mean_size": 203.7, "mean_absolute_difference_in_changes_between_members_as_percent_of_their_mean_size": 47.6}}}]}